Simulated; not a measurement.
{"formula": "HfNbB2", "space_group": "Amm2", "property": "plasma frequency and Fermi velocity", "method": {"name": "r²SCAN", "program": "The DFT code and BoltzTraP2 26.3.1", "known_error": "In our tests on 28 metals, its plasma frequencies missed the measured ones by 13% in the median and were mostly too high, most of all in the magnets Fe and FeSn, at 1.7 and 2.6 times the measured."}, "notes": ["BoltzTraP2 interpolated the bands from 665 irreducible k-points. The sums over the Fermi surface are at 300 K, without spin–orbit coupling. The plasma frequency is Drude's, unscreened. All electrons are taken to have one mean free path λ, which isn't calculated. Correlations that make electrons heavier are left out."], "values": {"plasma_frequency_eV": 4.86, "rms_fermi_velocity_1e5_m_per_s": 5.75, "resistivity_times_mean_free_path_1e-16_ohm_m2": 12.5, "lowest_plasma_frequency_eV": 3.43, "highest_plasma_frequency_eV": 6.73, "resistivity_times_mean_free_path_along_best_axis_1e-16_ohm_m2": 6.71, "resistivity_times_mean_free_path_along_worst_axis_1e-16_ohm_m2": 23.1}, "structure": {"cell": {"a": 3.172, "b": 3.387, "c": 9.029}, "sites": [["Hf", "2a", 0, 0, 0], ["Nb", "2b", 0.5, 0, 0.2883], ["B", "2a", 0, 0, 0.7062], ["B", "2b", 0.5, 0, 0.5964]], "relaxed_in": "r²SCAN", "starting_structure": "a calculated one from the Materials Project"}, "ground_state": {"method": "r²SCAN", "program": "dft", "energy_above_hull_meV_per_atom": 8, "magnetic_order": "none"}, "notes_on_the_results": {"notes": ["The plasma frequency is 6.73 eV along a, 3.71 along b and 3.43 along c, with a root mean square of 4.86. On their own k-mesh, these sums have 0.33 states per eV and atom at the Fermi level.", "The resistivity times λ is 6.71 × 10⁻¹⁶ Ω m² along a, 20.6 along b and 23.1 along c, with a harmonic mean of 12.5."]}, "run_times": {"this_property": ["r²SCAN single point with band energies, 3 runs (4 atoms, 864 k-points): from 14 s (bands at 320 k-points) to 21 s (bands at 665 k-points) on 4 vCPUs (AMD EPYC), summing to 50 s.", "BoltzTraP2, band interpolation and Boltzmann transport, 2 runs (4 atoms, 3 bands): 5 s (264 irreducible k-points) and 6 s (665 irreducible k-points) on 4 vCPUs (AMD EPYC).", "Together these used 4.1 vCPU-minutes."]}}